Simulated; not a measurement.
{"formula": "KLiS", "space_group": "P4/nmm", "property": "relaxed structure and formation energy", "method": {"name": "r²SCAN", "program": "dft", "known_error": "On compounds other than oxides and halides in our tests, it missed measured formation enthalpies by 0.06 eV per atom and volumes by 1.6% on average. Its competing phases and elements may have used any of our builds. Put on one zero, their energies agreed within 0.13 meV per atom in nine of ten, but about one magnetic run in fifty ended in another state."}, "notes": ["A learned potential took the relaxation's first steps, and DFT finished it. No distortion of lower symmetry was looked for, except any that an order of spins or orbitals brings, so the crystal may be unstable against one.", "The hull is built from a list of measured and predicted phases of these elements, in the same method. Most of those were relaxed by a learned potential and then loosely by DFT, which in a few left the potential's cell as it was.", "The formation energy is relative to bcc K, bcc Li and orthorhombic S₈.", "The gap in r²SCAN is typically 20 to 30% too narrow, by our tests."], "caution": "Some of these results are doubtful; see the notes after them.", "structure": {"origin_choice": 2, "cell": {"a": 4.309, "c": 6.956}, "sites": [["K", "2c", 0.25, 0.25, 0.3404], ["Li", "2a", 0.75, 0.25, 0], ["S", "2c", 0.25, 0.25, 0.8121]], "relaxed_in": "r²SCAN", "before_relaxation": {"source": "a calculated one from the Materials Project", "space_group": "P4/nmm", "origin_choice": 2, "cell": {"a": 4.312, "c": 6.942}, "sites": [["K", "2c", 0.25, 0.25, 0.3398], ["Li", "2a", 0.75, 0.25, 0], ["S", "2c", 0.25, 0.25, 0.8127]]}}, "values": {"formation_energy_eV_per_atom": -1.428, "energy_above_hull_meV_per_atom": 0, "cohesive_energy_eV_per_atom": 3.22, "band_gap_eV": 3.74, "gap_is_direct": false, "least_direct_gap_eV": 3.78, "density_g_per_cm3": 2.01, "volume_Å3_per_atom": 21.53, "magnetic_order": "none", "dimensions_of_bonding": 3, "is_polar": false, "nearest_neighbours_Å": {"Li–S": 2.52, "K–Li": 3.2}, "neighbours": {"K": "4 Li at 3.20 Å, 6 S (4 at 3.23, 1 at 3.28 and 1 at 3.67 Å) and 4 K at 3.77 Å [KS₆ octahedron, uneven bonds, angles 71 to 109°]", "Li": "4 S at 2.52 Å, 4 Li at 3.05 Å and 4 K at 3.20 Å [LiS₄ tetrahedron, angles 106 to 118°]", "S": "4 Li at 2.52 Å and 5 K (4 at 3.23 and 1 at 3.28 Å)"}, "lowest_mixture_of_other_formulas": [{"formula": "K2S", "space_group": "Fm-3m", "share_of_atoms": 0.5, "formation_energy_eV_per_atom": -1.264, "structure_is_from": "the Materials Project"}, {"formula": "Li2S", "space_group": "Fm-3m", "share_of_atoms": 0.5, "formation_energy_eV_per_atom": -1.511, "structure_is_from": "the Materials Project"}], "energy_above_that_mixture_meV_per_atom": -41}, "notes_on_the_results": {"notes": ["Through its 4 S, Li shares edges with 4 Li, and corners with 4 Li (Li–S–Li 118°). That count leaves out K.", "Learned potentials relaxed some other structures of this formula and put them higher, and DFT didn't calculate them, so one may still be lower. The nearest are in space groups Pnma and P6_3/mmc, and are estimated to lie about 40 and 55 meV per atom higher.", "The relaxed crystal is itself among the listed phases, one from the Materials Project, and the Materials Project or the COD lists a sample in its space group.", "No moments survive from a start with parallel spins.", "The band gap is indirect, from Z to Γ. The least direct gap lies at Γ."]}, "run_times": {"relaxation_and_ground_state": ["r²SCAN single point, 2 runs (6 atoms): 6 s (64 k-points, spin-polarised) and 6 s (294 k-points) on 4 vCPUs (AMD EPYC).", "r²SCAN relaxation (6 atoms, 64 k-points, 4 steps): 7 s on 4 vCPUs (AMD EPYC).", "r²SCAN single point with band energies, 2 runs (6 atoms, 64 k-points): 5 s (bands at 11 k-points) and 6 s (bands at 64 k-points) on 4 vCPUs (AMD EPYC).", "Together these used 2.0 vCPU-minutes."]}}